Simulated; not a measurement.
{"material": "P2₁/c HfO₂(10-1) on Pm-3m NiAl(110)", "what": "A dielectric film's permittivity, and the inverse capacitance of its ideal interface, calculated in r²SCAN+rVV10", "check_against_measurements": "The interface capacitance from this method failed its check against measurements, so it is only an ideal, abrupt interface's and shouldn't be taken for a real device's. On six measured capacitors it did worse than guessing, being about 60 m²/F too low for two of amorphous Al₂O₃, for which sapphire stood in, and from 7 too low to 9 too high for the others. The permittivities were far better than guessing, but also missed the bars that were set beforehand: the static one through a few crystals with soft modes, and the electronic one narrowly.", "cell": {"method": "Both lattices are from r²SCAN+rVV10 in VASP, and the electrode is strained to fit the film. This is the pair's smallest fit, whose faces needn't be those that would grow. The learned potential PET-MAD, with D3's dispersion, relaxed 32 placings and chose the endings and how the two lie. r²SCAN+rVV10 in our DFT code then relaxed the stack to 0.01 eV/Å, within any symmetry that it nearly had, and with the electrode's last 3 Å held where that potential left it. The DFT runs have no spin. It wasn't searched for unstable modes, and nothing tests whether the two would react.", "film": {"bulk_lattice_lengths_A": [5.093, 5.17, 5.267], "atoms": 72, "thickness_between_outer_atoms_A": 23.6, "plane_at_the_interface_before_relaxing": "1 O"}, "electrode": {"bulk_lattice_lengths_A": [2.857, 2.857, 2.857], "atoms": 30, "thickness_between_outer_atoms_A": 8.7, "plane_at_the_interface_before_relaxing": "3 Ni and 3 Al", "strain_in_the_plane": "+4.5% and −4.2%"}, "shortest_distance_across": "1.81 Å, from the electrode's Al to the film's O"}, "definitions": "The permittivity is along the film's normal. For a film of thickness t, 1/C per area is t/(ε ε₀) plus this one interface's inverse capacitance, and a capacitor's other interface adds its own. t counts from where the film would begin if all its atoms had the density of its middle, and each Å by which that plane is moved into the film adds 11.29/ε m²/F. A negative value only means that the film acts thinner than t. The added oxide thickness is the same quantity in Å of SiO₂. The electrode's imperfect screening is included. A small part of that, the Fermi level's rise within its bands, was worked out from its levels outside the program. Here t counts from 1.12 Å above the electrode's highest atom. Our DFT code's own output counts t from the input's dielectric_boundary, midway between the two sides, and lacks that small part, so it prints another value.", "with_relaxed_ions": {"method": "r²SCAN+rVV10, on 5×4 k-points with 0.15 eV of Gaussian smearing. A charged sheet over the film draws in 3×10¹² electrons per cm², and the values come from a straight line through the potential's change in the film. The ions relax in its field, at 0 K, with the film free along its normal and in shear but clamped in its plane. Constant forces cancel those that the first relaxation left.", "program": "Our DFT code (PAW, 500 eV)", "known_error": "The permittivity was a median of 4% from measurements at room temperature, on 39 crystals, but four of the five measured above 30 came out 18 to 110% too high. The inverse capacitance failed its check, and in trials on about 40 stacks a thicker film, a tighter relaxation or an electrode's finer k-mesh moved it by up to 0.8 m²/F, but for one that then fell into another structure.", "warnings": ["Some of these results are doubtful; see the notes after them."], "errors_from_the_lines_bend_and_any_leak_alone": {"permittivity": 0.2, "inverse_capacitance_m2_per_F": 0.1}, "static_permittivity": 16.2, "inverse_interface_capacitance_m2_per_F": 0.6, "added_oxide_thickness_A": 0.2, "notes_on_the_results": {"warnings": ["The gate stack's results may be inaccurate because the permittivity varies by 1.4% near the middle of the film. Use a thicker film of one material."]}}, "with_frozen_ions": {"method": "r²SCAN+rVV10, on 5×4 k-points with 0.15 eV of Gaussian smearing. A charged sheet over the film draws in 3×10¹² electrons per cm², and the values come from a straight line through the potential's change in the film. The ions are frozen.", "program": "Our DFT code (PAW, 500 eV)", "known_error": "The permittivity was 5% too high on average, against 36 measured crystals. This inverse capacitance wasn't compared with measurements. A k-mesh twice as fine moved it by up to 0.3 m²/F on ten electrodes. VASP repeated it within 0.5 on five of the six stacks that had a value in both codes.", "errors_from_the_lines_bend_and_any_leak_alone": {"permittivity": 0.004, "inverse_capacitance_m2_per_F": 0.03}, "electronic_permittivity": 4.43, "inverse_interface_capacitance_m2_per_F": 0.6, "added_oxide_thickness_A": 0.2}, "bulk_crystal": {"method": "The dielectric response of the film's bulk crystal in r²SCAN+rVV10, along the film's normal, at 0 K and in a fixed cell", "program": "our DFT code", "known_error": "Against measurements, the electronic value was 5% too high on average (41 crystals). The static one was a median of 5% off (43), but up to 60% too high where a mode is soft, and over three times too high in rutile.", "pressure_at_this_lattice_GPa": 0.5, "static_permittivity": 16.1, "electronic_permittivity": 4.43}, "structure": {"about": "As relaxed above. The first 72 atoms are the film's.", "cell_in_the_plane_A": [[5.17, 0.0], [0.0, 6.701]], "symbols": "O Hf O O Hf O O Hf O O Hf O O Hf O O Hf O O Hf O O Hf O O Hf O O Hf O O Hf O O Hf O O Hf O O Hf O O Hf O O Hf O O Hf O O Hf O O Hf O O Hf O O Hf O O Hf O O Hf O O Hf O Ni Al Ni Al Ni Al Ni Al Ni Al Ni Al Ni Al Ni Al Ni Al Ni Al Ni Al Ni Al Ni Al Ni Al Ni Al", "positions_A": "5.11 2.35 39.47; 5.06 4.11 38.49; 4.01 6.07 38.59; 1.27 5.70 38.35; 0.14 0.84 38.15; 0.69 2.97 37.12; 3.32 3.85 37.55; 2.79 5.85 36.90; 3.86 1.12 36.70; 1.40 0.70 36.42; 2.44 2.64 36.16; 1.96 4.61 35.47; 4.50 5.63 35.60; 5.03 0.86 34.83; 3.99 2.84 34.68; 1.30 2.37 34.37; 0.28 4.37 34.32; 0.84 6.30 33.60; 3.44 0.66 33.57; 2.87 2.62 32.84; 3.91 4.59 32.74; 1.42 4.13 32.45; 2.45 6.08 32.33; 1.86 1.32 31.64; 4.44 2.40 31.56; 5.04 4.35 30.90; 3.99 6.32 30.76; 1.32 5.85 30.48; 0.29 1.12 30.35; 0.89 3.06 29.69; 3.48 4.14 29.59; 2.88 6.09 28.92; 3.91 1.36 28.78; 1.42 0.88 28.51; 2.45 2.86 28.38; 1.84 4.80 27.72; 4.42 5.88 27.61; 5.03 1.13 26.95; 4.00 3.10 26.81; 1.33 2.62 26.54; 0.29 4.60 26.41; 0.90 6.54 25.75; 3.49 0.92 25.63; 2.88 2.87 24.97; 3.91 4.84 24.83; 1.41 4.36 24.57; 2.45 6.34 24.43; 1.83 1.58 23.78; 4.41 2.66 23.65; 5.04 4.61 23.00; 3.99 6.58 22.85; 1.32 6.11 22.59; 0.29 1.38 22.45; 0.92 3.31 21.82; 3.51 4.41 21.66; 2.87 6.34 21.01; 3.92 1.61 20.88; 1.42 1.15 20.61; 2.45 3.13 20.49; 1.80 5.04 19.84; 4.39 6.17 19.66; 5.05 1.38 19.04; 4.04 3.32 18.94; 1.38 2.89 18.59; 0.26 4.87 18.44; 0.99 0.08 17.89; 3.67 1.25 17.54; 2.86 3.19 17.11; 3.78 5.09 17.13; 1.30 4.57 16.57; 2.46 6.56 16.56; 1.93 1.85 15.88; 3.60 4.49 6.14; 1.01 4.49 6.00; 0.15 5.61 8.12; 4.46 3.37 8.07; 3.62 4.46 10.05; 1.01 4.45 10.12; 0.14 5.52 12.11; 4.34 3.33 12.12; 3.53 4.42 14.13; 0.86 4.48 14.70; 0.15 2.25 6.14; 2.74 2.25 6.00; 1.87 3.37 8.12; 1.01 1.14 8.07; 0.09 2.24 10.12; 2.67 2.25 10.15; 1.70 3.38 12.33; 0.92 1.12 12.17; -0.09 2.32 14.07; 2.62 2.15 14.24; 1.88 0.02 6.14; 4.46 0.02 6.00; 3.60 1.14 8.12; 2.74 5.61 8.07; 1.83 0.01 10.11; 4.43 0.00 10.12; 3.48 1.09 12.13; 2.75 5.51 12.04; 1.90 6.48 13.95; 4.46 -0.03 14.08"}, "run_times": ["structure search with the learned potential PET-MAD and D3 (102 atoms): 225 s on 16 vCPUs (AMD EPYC).", "r²SCAN+rVV10 relaxation of the stack in our DFT code (102 atoms): 647 s on 16 vCPUs (AMD EPYC).", "r²SCAN+rVV10 gating of the stack with frozen ions in our DFT code (102 atoms): 734 s on 16 vCPUs (AMD EPYC).", "r²SCAN+rVV10 gating of the stack with relaxed ions in our DFT code (102 atoms): 1,973 s on 32 vCPUs (AMD EPYC).", "r²SCAN+rVV10 dielectric response of the bulk crystal in our DFT code (12 atoms): 84 s on 16 vCPUs (AMD EPYC)."]}